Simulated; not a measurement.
{"formula": "SrAg2Ga2", "space_group": "I4/mmm", "property": "optical response and colour of a metal", "method": {"name": "r²SCAN", "program": "dft", "known_error": "In our tests on 21 metals, its reflectance near 633 nm missed the measured one by 4 percentage points in the median, but by 19 to 28 in copper, TiN and AuAl₂, and in an earlier test by 38 in VN."}, "notes": ["The spectrum is that of independent particles, without local fields or spin–orbit coupling. The free electrons' damping isn't calculated, but taken as 0.1 eV. The transitions between bands are smeared by 0.1 eV, and their lifetimes, which would smooth peaks and dips, are left out.", "A reflectance is a flat surface's at normal incidence, and the colour is that of its mirror reflection in daylight. They and ε are means over polarisations. The film is free-standing and has that mean ε, and the sunlight is AM1.5G. The sphere is far smaller than the wavelength, and a value for a range is a mean over photon energy. The dip is the lowest clear local minimum from 390 to 750 nm, and its place is only rough.", "r²SCAN puts the filled d bands of Ag too high, so any transitions from them begin too low, in a true metal by some tenths of an eV.", "The lowest plasmon is taken as the first energy at which ε₁ rises through zero with an ε₂ under 2, or under 5 if that zero is sharp. The strongest peak of energy loss can lie far higher. Over 8 eV ε₁ often grazes zero, so the plasmon can be many eV wide, and another zero could have counted. Its energy hasn't been tested against measurement."], "caution": "The crystal's structure or ground state is in some doubt; see the notes after the results.", "structure": {"cell": {"a": 4.664, "c": 10.058}, "sites": [["Sr", "2a", 0, 0, 0], ["Ag", "4d", 0, 0.5, 0.25], ["Ga", "4e", 0, 0, 0.3753]], "relaxed_in": "r²SCAN", "starting_structure": "a calculated one from the Alexandria database"}, "values": {"unscreened_plasma_energy_of_free_electrons_eV": 5.46, "least_unscreened_plasma_energy_over_polarisations_eV": 4.95, "polarisation_of_plasmon_and_onset": "along c", "lowest_plasmon_eV": 8.68, "interband_onset_eV": null, "reflectance_percent": {"450 nm": 67, "550 nm": 62, "633 nm": 68, "650 nm": 69}, "permittivity_at_633_nm": {"ε1": -9.8, "ε2": 13}, "dip_in_reflectance": {"wavelength_nm": 500, "reflectance_percent": 62}, "interband_ε2": {"0.5 eV": 40, "0.75 eV": 34, "1 eV": 16, "1.25 eV": 16, "1.5 eV": 22, "2 eV": 12, "3 eV": 5.8, "5 eV": 5.8}, "plasmonic_quality_−ε1/ε2_at_633_nm": 0.74, "colour_CIELAB": {"L*": 84, "a*": 3, "b*": -2, "C*": 4}, "sunlight_absorbed_by_an_opaque_piece_percent": 33, "daylight_through_a_10_nm_film_percent": 31, "width_of_hyperbolic_range_eV": 0.0, "absorption_of_a_small_sphere_in_water_um2_per_um3": {"400 to 700 nm": 22, "700 to 1350 nm": 5.1}, "mean_interband_ε2_from_800_to_2500_nm": 24}, "ground_state": {"method": "r²SCAN", "program": "dft", "energy_above_hull_meV_per_atom": 23, "magnetic_order": "none"}, "notes_on_the_results": {"notes": ["The DFT code found the electrons' ground state again for the spectrum, with its own PAW datasets, at the structure that an earlier build had relaxed. The spectrum's ε₁ includes, at each photon energy, the part from the empty bands above those that are summed, and from the atoms' cores where their datasets allow that.", "The free electrons' plasma energy is 5.46 eV (5.0 across c and 6.4 along c). The plasmon is given for light polarised along c, where the crystal conducts best. That polarisation's ε₁ first rises through zero at 4.13 eV, but with an ε₂ of 3.0 that is too damped to count as a plasmon. With such a loss a zero counts only if its width is under a fifth of its energy, and this one's width is 1.08 eV. The lowest zero that is sharp, or has little loss, is the plasmon at 8.68 eV.", "Up to 8 eV, the mean ε₂ of the transitions between bands has local peaks of 22 at 1.6 eV and 5.8 at 5.0 eV. For light polarised along c, the ε₂ of the transitions between bands is already over 1 at 0.3 eV, the lowest energy that is looked at, so no onset is given. A clear window, in which it stays under 1 just above the plasmon, is looked for only where the plasmon lies under 5 eV.", "At 633 nm, by axis, ε is −5.6 + 17i across c and −18 + 6.4i along c. Depending on the polarisation, it reflects 58% across c and 86% along c, a contrast of 28 points.", "Between 0.5 and 5 eV, a small sphere of it in water absorbs with its most prominent peak at 4.60 eV, where its cross-section for each volume is 81 μm² per μm³ and ε is −0.97 + 4.6i. The sphere's plasmon needs ε₁ near −3.5 and a small ε₂.", "From 1.15 eV to 1.65 eV, ε₁ is negative for one polarisation and positive for another, and that is the widest of several such stretches. But to count as hyperbolic it has to be larger in size than ε₂ in both, and no such range is 0.05 eV wide. Within that stretch it comes nearest at 1.30 eV, where ε is 7.2 + 19i across c and −35 + 18i along c.", "ε₁ only grazes zero at the plasmon of 8.68 eV, so a small change in ε₁ would remove that crossing. At energies just above the plasmon it stays under 0.01, and it turns negative again at 8.83 eV. Its widest positive stretch after that is from 11.11 eV to the spectrum's end, at 22.73 eV.", "The remaining notes are on the crystal's structure and ground state.", "Learned potentials relaxed some other structures of this formula and put them higher, and DFT didn't calculate them, so one may still be lower."]}, "run_times": {"this_property": ["r²SCAN single point with independent-particle optics (5 atoms, 600 k-points, 39 empty bands, k·p interpolation between the k-points): 28 s on 16 vCPUs (Intel Xeon)."]}}